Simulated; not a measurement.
{"material": "HfO2 with Ba on 3.12% of the cation sites and compensating vacancies on 1.56% of the O sites, as a (001) film at +2% biaxial strain", "series": ["Fluorite oxides with 1 Ba on cation sites and 1 anion vacancy, in a cell of 32 formula units, as a (001) film at +2% strain: the host changes", "HfO2 with 1 X on cation sites and 1 anion vacancy, in a cell of 32 formula units, as a (001) film at +2% strain: the element X changes", "HfO2 with 1 Ba on cation sites and 1 anion vacancy, in a cell of 32 formula units, as a (001) film: the strain changes", "HfO2 with n Ba on cation sites and n anion vacancies, in a cell of 32 formula units, as a (001) film at +2% strain: the number n changes"], "method": "Plane-wave PAW DFT in our DFT code, with static nuclei, in a neutral periodic cell of 32 formula units, Hf31BaO63. Structures were searched with the learned potential PET-MAD, which also proposed the steps, and relaxed on r²SCAN+rVV10's forces at the k-point (¼, ¼, ¼). Values in r²SCAN, PBEsol and LDA are each relaxed again in that functional, on its own lattice, and HSE06's are single points on the r²SCAN+rVV10 structures. Energies, gaps and charges are taken on four k-points that include Γ, after a search for lower electronic states, which also tries spin in the main method, and in the others if the gap is narrow. A gap is between the last filled and the first empty level there, a defect's included. The smooth cutoff is centred at 570 eV, or 510 eV in HSE06. The film is a bulk cell with no surfaces, whose plane is held at this strain from the same composition's stress-free polar phase (positive is tensile). It can stretch and shear out of that plane. The polar phase's long axis is a, its polar and spacer layers alternate along b, and its polar axis is c. Space groups are those of the pure oxides. The starting state was tested for a plateau by relaxing its atoms further, towards 0.001 eV/Å, and then its cell if they moved, and any fall of over 0.5 meV per formula unit was kept. The reversed states and any minimum on a route weren't tested so. The cations are in one fixed quasi-random arrangement. Coordinations are Hoppe's effective ones, with their weighted bond lengths. The dopants' and vacancies' sites aren't searched again in the reversed state, so it can differ in energy. Uniform reversal is a climbing elastic band on which the rows of anions along c are held in step, as is the ions' net shift along a and b. The atoms are otherwise free. A barrier is its top over the starting state. That top wasn't tested for a second unstable direction, so a lower way may lie beside it. The polarisation is half the charge that a reversal moves along c, by Berry phases. Those phases, and the images' and the reversed state's energies, are at (¼, ¼, ¼). The steepest slope is the field along c at which the band's own path would run downhill throughout. Nothing is relaxed in a field, so it only estimates the intrinsic coercive field. Real films switch by nuclei and moving walls, at lower fields. The free path holds no atoms, and its barrier depends on the cell's size. It was searched with PET-MAD, on which its way between the saddles rests. The other methods have only the saddle that is highest in the main one.", "known_errors": ["The checks against measurements give mean differences, for r²SCAN+rVV10 unless another method is named. Our marks were set beforehand. A value's is in brackets, and changes between compositions or stresses have to be within 50% of their size, with 80% going the right way.", "The polarisation by the tetragonal route, against spontaneous ones inferred from Y-doped HfO2 films: 12% off on 3 values (mark 20%). This met our marks.", "That polarisation, against √3 times the remanent one of (111) HfO2 films with Ce, Y or Zr: 2.1 times as large on 5 values (mark 20%); the changes are 46% off; 2 of 2 go the right way. This missed our marks. A remanent value counts only the part of a film that is polar and switches.", "The steepest slope of a uniform reversal's energy against its polarisation, on the route where it's least, against the coercive fields along c of (111) HfO2 films with Ce, Y or Zr: 7.7 times as large on 5 values (mark 50%). This missed our marks. Films switch by nuclei and moving walls.", "Barriers have no measured values. Other dopants weren't checked, nor the effects of vacancies or strain.", "VASP's r²SCAN+rVV10 differs by 4% on 22 barriers (of 74 meV per formula unit on average).", "In undoped crystals, on 24 barriers (of 106 meV per formula unit on average), the differences from the RPA are 5% for r²SCAN+rVV10, 7% for r²SCAN, 5% for PBEsol, 9% for LDA and 12% for HSE06.", "The free path is searched twice, the second time harder, and the lower sound one is kept. ", "Our DFT code warns that the Berry phases' mesh is coarse, but 2×2×4 k-points changed 15 polarisations by 0.3% at most.", "Another quasi-random arrangement of the dopants changed 48 uniform barriers by 11% on average, and 37 meV per formula unit at most."], "doubts": ["Some of these results are doubtful; see the notes after them."], "starting_state": {"r²SCAN+rVV10": {"a_b_c_A": [5.358, 5.119, 5.015], "angles_deg": [90.1, 90.0, 90.0], "volume_per_cation_site_A3": 34.39, "by_element": {"Ba": {"coordination": 7.0, "bond_A": 2.61, "bader_charge_e": 1.53}, "Hf": {"coordination": 6.5, "bond_A": 2.138, "bader_charge_e": 2.73}, "O": {"coordination": 3.3, "bond_A": 2.14, "bader_charge_e": -1.37}}, "mean_anion_shifts_from_fluorite_A": {"tetragonal_along_a": 0.374, "polar_along_c": 0.263, "antipolar_along_c": 0.273}, "mean_stress_in_the_plane_GPa": 8.0}, "gap_eV": {"r²SCAN+rVV10": 4.28, "HSE06": 5.36}}, "uniform_reversal": {"by the tetragonal structure": {"motion": "The threefold oxygens go back through their fluorite sites, and the same layers end polar.", "barrier_meV_per_formula_unit": {"r²SCAN+rVV10": 66.8, "r²SCAN": 54.2, "PBEsol": 60.6, "HSE06": 59.0}, "polarisation_uC_per_cm2": {"r²SCAN+rVV10": 41.3, "r²SCAN": 37.9, "PBEsol": 41.9, "LDA": 45.7}, "steepest_slope_as_a_field_there_and_back_MV_per_cm": {"r²SCAN+rVV10": [16.3, 22.7], "r²SCAN": [15.0, 31.1], "PBEsol": [15.1, 25.3]}, "reversed_state's_energy_meV_per_formula_unit": {"r²SCAN+rVV10": 42.4, "r²SCAN": 38.8, "PBEsol": 36.1, "LDA": 39.6}, "no_field": "In LDA the band takes another way, or is too irregular for one.", "r²SCAN+rVV10": {"tetragonal_minimum": "none, so the band may pass by other structures", "anions'_mean_travel_against_the_cations_A": 0.484, "effective_charge_of_an_anion_over_that_travel_e": -1.86, "images": {"charge_switched_uC_per_cm2": [0.0, 6.9, 14.0, 21.4, 29.0, 35.9, 38.6, 42.9, 47.4, 53.5, 57.8, 64.0, 70.5, 76.7, 82.7], "energy_meV_per_formula_unit": [0.0, 9.5, 31.4, 56.2, 66.7, 63.6, 63.1, 60.8, 64.5, 50.9, 32.5, 40.7, 48.1, 46.6, 42.4], "largest_force_left_eV_per_A": 0.05}}, "top": {"r²SCAN+rVV10": {"a_b_c_A": [5.358, 5.119, 5.042], "angles_deg": [90.4, 89.6, 90.0], "volume_per_cation_site_A3": 34.58, "by_element": {"Ba": {"coordination": 6.9, "bond_A": 2.586, "bader_charge_e": 1.54}, "Hf": {"coordination": 5.8, "bond_A": 2.102, "bader_charge_e": 2.73}, "O": {"coordination": 2.9, "bond_A": 2.105, "bader_charge_e": -1.37}}, "mean_anion_shifts_from_fluorite_A": {"tetragonal_along_a": 0.367, "polar_along_c": 0.091, "antipolar_along_c": 0.067}, "mean_stress_in_the_plane_GPa": 2.9}, "gap_eV": {"r²SCAN+rVV10": 4.64, "HSE06": 5.73}}}, "with the layers changing roles": {"motion": "The spacer layers turn polar as the polar ones turn into spacers. Halfway is the Pbcn structure, or the tetragonal one where the antipolar shift vanishes.", "barrier_meV_per_formula_unit": {"r²SCAN+rVV10": 25.0, "r²SCAN": 17.8, "PBEsol": 21.1, "LDA": 30.4, "HSE06": 18.2}, "polarisation_uC_per_cm2": {"r²SCAN+rVV10": 41.7, "r²SCAN": 38.4, "PBEsol": 42.1, "LDA": 46.0}, "steepest_slope_as_a_field_there_and_back_MV_per_cm": {"r²SCAN+rVV10": [16.9, 14.2], "r²SCAN": [18.5, 16.2], "PBEsol": [17.8, 17.5], "LDA": [20.0, 19.8]}, "reversed_state's_energy_meV_per_formula_unit": {"r²SCAN+rVV10": 19.3, "r²SCAN": 16.3, "PBEsol": 17.4, "LDA": 21.4}, "antipolar_shift_near_halfway_A": {"r²SCAN+rVV10": 0.27, "r²SCAN": 0.28, "PBEsol": 0.27, "LDA": 0.26}, "r²SCAN+rVV10": {"note": "A structure on the way lies below both polar states, so they're only metastable against it.", "anions'_mean_travel_against_the_cations_A": 0.488, "effective_charge_of_an_anion_over_that_travel_e": -1.86, "images": {"charge_switched_uC_per_cm2": [0.0, 4.6, 10.3, 15.3, 23.7, 31.3, 38.5, 48.4, 57.5, 68.5, 77.0, 79.9, 83.3], "energy_meV_per_formula_unit": [0.0, 6.3, 16.3, 20.0, 12.8, -3.5, -24.6, -18.9, 11.1, 18.2, 24.8, 22.6, 19.3], "largest_force_left_eV_per_A": 0.05}}, "top": {"r²SCAN+rVV10": {"a_b_c_A": [5.358, 5.119, 5.051], "angles_deg": [90.5, 88.0, 90.0], "volume_per_cation_site_A3": 34.62, "by_element": {"Ba": {"coordination": 6.3, "bond_A": 2.561, "bader_charge_e": 1.54}, "Hf": {"coordination": 6.3, "bond_A": 2.121, "bader_charge_e": 2.73}, "O": {"coordination": 3.2, "bond_A": 2.125, "bader_charge_e": -1.37}}, "mean_anion_shifts_from_fluorite_A": {"tetragonal_along_a": 0.395, "polar_along_c": -0.189, "antipolar_along_c": 0.286}, "mean_stress_in_the_plane_GPa": 4.9}, "gap_eV": {"r²SCAN+rVV10": 4.39, "HSE06": 5.51}}}, "across the cation planes": {"motion": "The threefold oxygens go on through a plane of cations, by the Pbcm structure. That moves charge the opposite way to the other two routes.", "barrier_meV_per_formula_unit": {"r²SCAN+rVV10": 164.4, "r²SCAN": 182.7, "PBEsol": 164.1, "LDA": 153.9, "HSE06": 197.9}, "polarisation_uC_per_cm2": {"r²SCAN+rVV10": 68.5, "r²SCAN": 71.0, "PBEsol": 68.2, "LDA": 66.2}, "steepest_slope_as_a_field_there_and_back_MV_per_cm": {"r²SCAN+rVV10": [17.6, 17.1], "r²SCAN": [19.2, 18.2], "PBEsol": [18.2, 17.3], "LDA": [17.7, 17.2]}, "reversed_state's_energy_meV_per_formula_unit": {"r²SCAN+rVV10": 0.0, "r²SCAN": 0.0, "PBEsol": -0.1, "LDA": -0.1}, "r²SCAN+rVV10": {"anions'_mean_travel_against_the_cations_A": 0.709, "effective_charge_of_an_anion_over_that_travel_e": -2.11, "images": {"charge_switched_uC_per_cm2": [0.0, 7.9, 18.3, 32.0, 48.8, 67.7, 87.1, 104.6, 118.7, 129.0, 136.9], "energy_meV_per_formula_unit": [0.0, 9.1, 40.8, 92.5, 143.1, 164.1, 142.6, 92.1, 41.0, 9.1, 0.0], "largest_force_left_eV_per_A": 0.03}}, "top": {"r²SCAN+rVV10": {"a_b_c_A": [5.358, 5.119, 4.863], "angles_deg": [90.8, 90.0, 90.0], "volume_per_cation_site_A3": 33.35, "by_element": {"Ba": {"coordination": 7.6, "bond_A": 2.638, "bader_charge_e": 1.52}, "Hf": {"coordination": 6.3, "bond_A": 2.14, "bader_charge_e": 2.72}, "O": {"coordination": 3.1, "bond_A": 2.132, "bader_charge_e": -1.36}}, "mean_anion_shifts_from_fluorite_A": {"tetragonal_along_a": 0.359, "polar_along_c": 0.595, "antipolar_along_c": 0.593}, "mean_stress_in_the_plane_GPa": 9.0}, "gap_eV": {"r²SCAN+rVV10": 3.67, "HSE06": 4.76}}}}, "easiest_uniform_route": {"r²SCAN+rVV10": "with the layers changing roles", "r²SCAN": "with the layers changing roles", "PBEsol": "with the layers changing roles", "HSE06": "with the layers changing roles"}, "lowest_free_path_found": {"search": "PET-MAD relaxed 14 paths, towards 3 reversed states. The one that was kept, by its r²SCAN+rVV10 top, began as the route with the layers changing roles, taken as a moving front. It has 2 high summits in PET-MAD, of which r²SCAN+rVV10 refined 1.", "barrier_meV_per_formula_unit": {"r²SCAN+rVV10": 23.4, "r²SCAN": 17.1, "PBEsol": 19.7, "LDA": 27.7, "HSE06": 17.1}, "note": "Its rows of oxygen are in step at its top, as at a saddle of uniform reversal, though a single atom can lead the motion there.", "PET-MAD": {"deepest_well_on_the_way_under_both_polar_states_meV_per_formula_unit": 52}, "r²SCAN+rVV10": {"barrier_eV_per_cell": 0.75, "rows_of_oxygen_at_the_top": {"under a fifth of the way": 0, "on their way": 0, "over four fifths of the way": 16}}, "top": {"r²SCAN+rVV10": {"a_b_c_A": [5.358, 5.119, 5.051], "angles_deg": [90.4, 88.1, 90.0], "volume_per_cation_site_A3": 34.62, "by_element": {"Ba": {"coordination": 6.4, "bond_A": 2.564, "bader_charge_e": 1.54}, "Hf": {"coordination": 6.3, "bond_A": 2.123, "bader_charge_e": 2.73}, "O": {"coordination": 3.2, "bond_A": 2.126, "bader_charge_e": -1.37}}, "mean_anion_shifts_from_fluorite_A": {"tetragonal_along_a": 0.393, "polar_along_c": -0.194, "antipolar_along_c": 0.287}, "mean_stress_in_the_plane_GPa": 5.2}, "gap_eV": {"r²SCAN+rVV10": 4.36, "HSE06": 5.46}}}, "changes": {"from": "HfO2 with Ba on 3.12% of the cation sites and compensating vacancies on 1.56% of the O sites, as a (001) film at 0% biaxial strain", "the barrier to uniform reversal by the tetragonal structure, in meV per formula unit": {"r²SCAN+rVV10": -11.9, "r²SCAN": -19.2, "PBEsol": -9.3, "HSE06": -11.5, "methods_agree_on_the_sign": "yes among these, but there is no value in LDA"}, "the barrier to uniform reversal with the layers changing roles, in meV per formula unit": {"r²SCAN+rVV10": -39.4, "PBEsol": -30.4, "LDA": -35.5, "HSE06": -29.2, "methods_agree_on_the_sign": "yes"}, "the barrier to uniform reversal across the cation planes, in meV per formula unit": {"r²SCAN+rVV10": 4.2, "r²SCAN": 10.6, "PBEsol": 3.9, "LDA": -2.8, "HSE06": 12.0, "methods_agree_on_the_sign": "no"}, "the barrier on the lowest free path found, in meV per formula unit": {"r²SCAN+rVV10": -13.2, "r²SCAN": -20.4, "PBEsol": -14.8, "LDA": -8.1, "HSE06": -21.9, "methods_agree_on_the_sign": "yes", "note": "The two paths lead to different reversed states, by different routes, which the methods can rank differently. The two paths differ in kind, as only one has its rows in step at its top."}, "the polarisation that reverses by the tetragonal structure, in μC/cm²": {"r²SCAN+rVV10": -7.3, "r²SCAN": -8.8, "PBEsol": -7.0, "LDA": -4.9, "methods_agree_on_the_sign": "yes"}, "the polarisation that reverses across the cation planes, in μC/cm²": {"r²SCAN+rVV10": 3.6, "r²SCAN": 4.7, "PBEsol": 3.3, "LDA": 1.7, "methods_agree_on_the_sign": "yes"}}, "r²SCAN+rVV10_structure_at_the_top_with_the_layers_changing_roles": {"cell_A": [[10.716, 0.0, 0.0], [0.0, 10.239, 0.0], [0.355, -0.084, 10.096]], "fractional_positions": {"Ba": "0.9880 0.9796 0.0013", "Hf": "0.0181 0.0003 0.5390; 0.9835 0.2475 0.2720; 0.9808 0.2691 0.7819; 0.0124 0.4946 0.0416; 0.0243 0.4853 0.5236; 0.9846 0.7656 0.2882; 0.0056 0.7257 0.7461; 0.2268 0.9926 0.2761; 0.2373 0.0126 0.7641; 0.2616 0.2568 0.0379; 0.2759 0.2629 0.5230; 0.2345 0.5098 0.2665; 0.2330 0.4888 0.7898; 0.2732 0.7663 0.0281; 0.2634 0.7659 0.5336; 0.5287 0.9910 0.0298; 0.5121 0.9901 0.5387; 0.4837 0.2412 0.2688; 0.4829 0.2616 0.7845; 0.5100 0.4898 0.0396; 0.5194 0.4873 0.5312; 0.4788 0.7586 0.2847; 0.4853 0.7368 0.7666; 0.7274 0.9962 0.2902; 0.7341 0.0163 0.7685; 0.7623 0.2698 0.0421; 0.7710 0.2655 0.5318; 0.7321 0.5076 0.2845; 0.7356 0.5009 0.7904; 0.7611 0.7488 0.0446; 0.7635 0.7658 0.5430", "O": "0.1752 0.1078 0.1211; 0.0615 0.0938 0.3595; 0.1892 0.0931 0.5810; 0.0752 0.1066 0.8113; 0.1084 0.3685 0.1670; 0.1666 0.3841 0.4141; 0.1150 0.3613 0.6579; 0.1339 0.3562 0.9141; 0.1789 0.5956 0.0978; 0.0653 0.5993 0.3565; 0.1597 0.6154 0.6323; 0.0697 0.5899 0.8673; 0.1238 0.8437 0.1624; 0.1339 0.8617 0.4097; 0.1154 0.8659 0.6542; 0.1805 0.8709 0.8936; 0.4307 0.1558 0.0950; 0.3167 0.1570 0.3481; 0.4265 0.1535 0.6169; 0.3193 0.1594 0.8623; 0.3600 0.3877 0.1613; 0.4167 0.3712 0.4120; 0.3631 0.3960 0.6579; 0.3866 0.3957 0.9094; 0.4202 0.6485 0.1217; 0.3124 0.6595 0.3635; 0.4196 0.6510 0.5983; 0.3236 0.6484 0.8554; 0.3646 0.8994 0.1555; 0.3858 0.8924 0.4114; 0.3664 0.8887 0.6607; 0.4364 0.8618 0.9158; 0.6750 0.1046 0.1223; 0.5603 0.0901 0.3619; 0.6770 0.0982 0.5944; 0.5689 0.0987 0.8526; 0.6088 0.3638 0.1638; 0.6615 0.3795 0.4175; 0.6143 0.3615 0.6623; 0.6358 0.3653 0.9111; 0.6705 0.5945 0.1128; 0.5633 0.5995 0.3613; 0.6683 0.6084 0.6259; 0.5771 0.6048 0.8751; 0.6061 0.8553 0.1604; 0.6363 0.8598 0.4179; 0.6148 0.8666 0.6712; 0.7057 0.9027 0.9311; 0.9192 0.1812 0.1056; 0.8139 0.1573 0.3574; 0.9218 0.1588 0.6123; 0.8214 0.1623 0.8646; 0.8575 0.4061 0.1662; 0.9099 0.3761 0.4147; 0.8628 0.3996 0.6622; 0.8820 0.4026 0.9148; 0.9267 0.6609 0.1122; 0.8143 0.6606 0.3685; 0.9222 0.6487 0.5956; 0.8306 0.6693 0.8605; 0.8444 0.8758 0.1806; 0.8872 0.8943 0.4294; 0.8725 0.8872 0.6912"}}, "notes_on_the_results": {"doubts": ["In LDA the band by the tetragonal structure settled on another way than in r²SCAN+rVV10, so its top (67.9 meV per formula unit) isn't counted as this route's barrier.", "In PET-MAD the free path passes through a structure 52 meV per formula unit below both polar states. The barrier that is given counts from the start, and the climb out of that structure is larger."]}, "run_times": ["tighter r²SCAN+rVV10 relaxations of the phases in our DFT code, 6 runs (95 atoms): 55 to 194 s each on 8 vCPUs (AMD EPYC, Intel Xeon).", "one route's r²SCAN+rVV10 relaxations and elastic bands in our DFT code, with starts and steps from PET-MAD, 3 runs (95 atoms): 930 to 4,360 s each on 8 vCPUs (Intel Xeon).", "a search for paths with PET-MAD, and its r²SCAN+rVV10 saddles in our DFT code, 2 runs (95 atoms): 1,393 to 1,888 s each on 16 vCPUs (AMD EPYC, Intel Xeon).", "r²SCAN+rVV10 single points in our DFT code, with a search for lower electronic states and Bader charges (95 atoms): 2,308 s on 8 vCPUs (AMD EPYC).", "the phases, bands and saddle relaxed again in r²SCAN, in our DFT code, with steps from PET-MAD (95 atoms): 2,351 s on 8 vCPUs (Intel Xeon).", "tighter r²SCAN relaxations of the phases in our DFT code (95 atoms): 205 s on 8 vCPUs (AMD EPYC).", "r²SCAN single points in our DFT code, with a search for lower electronic states (95 atoms): 1,115 s on 8 vCPUs (Intel Xeon).", "the phases, bands and saddle relaxed again in PBEsol, in our DFT code, with steps from PET-MAD (95 atoms): 1,890 s on 8 vCPUs (Intel Xeon).", "tighter PBEsol relaxations of the phases in our DFT code (95 atoms): 791 s on 8 vCPUs (Intel Xeon).", "PBEsol single points in our DFT code, with a search for lower electronic states (95 atoms): 441 s on 8 vCPUs (Intel Xeon).", "the phases, bands and saddle relaxed again in LDA, in our DFT code, with steps from PET-MAD (95 atoms): 4,611 s on 8 vCPUs (Intel Xeon).", "tighter LDA relaxations of the phases in our DFT code (95 atoms): 260 s on 8 vCPUs (Intel Xeon).", "LDA single points in our DFT code, with a search for lower electronic states (95 atoms): 263 s on 8 vCPUs (Intel Xeon).", "HSE06 single points in our DFT code, with a search for lower electronic states, 2 runs (95 atoms): 15 to 80 s each on one H100.", "r²SCAN+rVV10 single points in our DFT code, with a search for lower electronic states and Berry phases (95 atoms): 2,624 s on 8 vCPUs (AMD EPYC).", "r²SCAN single points in our DFT code, with a search for lower electronic states and Berry phases (95 atoms): 2,616 s on 8 vCPUs (AMD EPYC).", "PBEsol single points in our DFT code, with a search for lower electronic states and Berry phases (95 atoms): 668 s on 8 vCPUs (AMD EPYC).", "LDA single points in our DFT code, with a search for lower electronic states and Berry phases (95 atoms): 1,046 s on 8 vCPUs (Intel Xeon)."]}